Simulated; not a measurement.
{"formula": "Y3Fe3Bi", "space_group": "P6_3/m", "property": "electric field gradients and quadrupole couplings", "method": {"name": "r²SCAN", "program": "dft", "known_error": "In our tests on 74 crystals, none a known magnet or with a U, 83 quadrupole couplings lay typically 10% from the measured ones, but small ones can be far off, and in four salts with nearly degenerate d orbitals Fe's Mössbauer splittings were mostly 1.6 to 3 times too large."}, "notes": ["The gradients are for atoms at rest. Vzz is the tensor's principal value of largest size. A coupling is the size of eQVzz/h, for the isotope's tabulated quadrupole moment Q (Stone, IAEA, INDC(NDS)-0833, 2021, and for Bi arXiv:2503.19488). The gradients are calculated with harder PAW data than usual, which can change the gradients at elements other than Bi by about a tenth.", "Spin–orbit coupling is left out, which can move the gradients at and beside Bi. In our tests it moved some heavy elements' by next to nothing, and Bi's in Bi₂Se₃ by over half.", "The gradients are those of the magnetic state, whose order, uneven filling of the orbitals or slight distortion can give a site a gradient or an asymmetry that the structure's symmetry forbids. Where it makes a site's atoms differ, the largest is given. An NQR line leaves out the hyperfine field of that order, which would split it.", "The remaining notes are on the crystal's structure and ground state.", "r²SCAN puts the magnetic metals Cr, Fe and Co too low in energy beside many of their compounds, so one that has been made can seem unstable, most of all where that element is among its competing phases.", "r²SCAN can give a metal moments that are too large, or that the real one lacks, and can choose the wrong order."], "caution": "Some of these results are doubtful; see the notes after them.", "structure": {"cell": {"a": 9.278, "c": 4.335}, "sites": [["Y", "6h", 0.3979, 0.0813, 0.25], ["Fe", "6h", 0.0221, 0.8654, 0.25], ["Bi", "2c", "1/3", "2/3", 0.25]], "relaxed_in": "r²SCAN", "starting_structure": "a calculated one from the Alexandria database"}, "values": {"sites": {"Y": {"Vzz_1e21_V_per_m2": -5.15, "asymmetry": 0.84}, "Fe": {"Vzz_1e21_V_per_m2": 2.3, "asymmetry": 0.28}, "Bi": {"Vzz_1e21_V_per_m2": -32.8, "asymmetry": 0.0, "Vzz_axis": "along c", "isotope": "209Bi", "quadrupole_coupling_size_MHz": 335, "highest_NQR_line_MHz": 55.8}}}, "ground_state": {"method": "r²SCAN", "program": "dft", "energy_above_hull_meV_per_atom": 111, "magnetic_order": "ferromagnetic"}, "notes_on_the_results": {"notes": ["By Löwdin's projections, Bi's p orbital along the axis of Vzz holds 1.36 electrons, and the two across it 1.28 each on average. These counts move charge from anions to cations, so they compare only between sites with like neighbours, and to about 0.03 electron. In our tests an imbalance of under 0.2 electron followed the gradient poorly.", "At Y and Fe, a coarser mesh of k-points may change the gradient by up to a quarter, or by 0.04 × 10²¹ V/m² where it is small.", "Where the asymmetry is near 1, Vzz's sign and axis say little."]}, "run_times": {"this_property": ["r²SCAN single point with electric field gradients, 2 runs (14 atoms, spin-polarised, 800 eV cutoff): 92 s (324 k-points) and 2.8 min (735 k-points) on 16 vCPUs (Intel Xeon).", "r²SCAN single point (14 atoms, 432 k-points, spin-polarised): 73 s on 16 vCPUs (Intel Xeon).", "Together these used 89 vCPU-minutes."]}}